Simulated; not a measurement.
{"formula": "Rb2IrF6", "space_group": "P-3m1", "property": "magnetic ground state among collinear orders", "method": {"name": "r²SCAN", "program": "The DFT code, and the DFT code for spin–orbit coupling, in r²SCAN's locally collinear form", "known_error": "On insulators without a U in our tests, it told rightly whether a magnet has a net moment or is an antiferromagnet in 124 of 135, missed measured ordered moments by 0.4 μB on average, and gave an order to 9 of 22 that really have none. Its competing phases and elements may have used one too. Put on one zero, their energies agreed within 0.13 meV per atom in nine of ten, but about one magnetic run in fifty ended in another state."}, "notes": ["The moments are spins alone, and a site's is that within a sphere whose radius is about 0.4 of its atom's shortest bond. That holds only a third to three quarters of a 4d or 5d ion's spin.", "The values with spin–orbit coupling rest on a further run, with no atom moved and the spins started along c. All the others leave it out.", "The magnetic orders were compared without spin–orbit coupling, which is strong on Ir, and can change which is lowest."], "caution": "Some of these results are doubtful; see the notes after them.", "structure": {"cell": {"a": 5.952, "c": 4.767}, "sites": [["Rb", "2d", "1/3", "2/3", 0.2887], ["Ir", "1a", 0, 0, 0], ["F", "6i", 0.1581, 0.8419, 0.7756]], "relaxed_in": "r²SCAN", "starting_structure": "a measured one from the Crystallography Open Database"}, "values": {"magnetic_order": "antiferromagnetic", "kind_of_order_is_decided_in_this_method": true, "net_moment_μB_per_formula_unit": 0.0, "site_moments_μB": {"Ir": [0.52, -0.52], "F": [0.04, -0.04]}, "with_spin_orbit": {"sizes_of_spin_moments_μB": {"Ir": 0.05}}, "without_it_on_the_same_k_points": {"sizes_of_spin_moments_μB": {"Ir": 0.53}}, "list_of_orders": [{"order": "the ground state's order (spins opposed in all of the Ir–Ir pairs at 4.77 Å and none at 5.95 Å)", "energy_meV_per_magnetic_atom": -1.1}, {"order": "spins opposed in all of the Ir–Ir pairs at 4.77 Å and 2/3 at 5.95 Å", "energy_meV_per_magnetic_atom": -1.0}, {"order": "parallel spins", "energy_meV_per_magnetic_atom": 0}, {"order": "spins opposed in none of the Ir–Ir pairs at 4.77 Å and 2/3 at 5.95 Å", "energy_meV_per_magnetic_atom": 0.1}]}, "ground_state": {"method": "r²SCAN", "program": "The DFT code, and the DFT code for spin–orbit coupling, in r²SCAN's locally collinear form", "energy_above_hull_meV_per_atom": 0}, "notes_on_the_results": {"notes": ["By their coarse meshes of k-points, the list's energies can be several meV off.", "Learned potentials relaxed some other structures of this formula and put them higher, and DFT didn't calculate them, so one may still be lower.", "Spins are opposed in all of the Ir–Ir pairs at 4.77 Å and in none at 5.95 Å. The spins form alternating (001) layers, 4.8 Å apart.", "This is the lowest state found from five collinear starts. The list's distances and energies, per Ir, are from rougher runs with fewer k-points, on the structure relaxed from parallel spins. With the full k-points, and relaxed only where that promised a gain, this state lies 1.1 meV per Ir below parallel spins. Relaxing this order promised next to no gain, so its structure is the one to which the parallel start relaxed. The list leaves out the state without moments, which lies at +311.", "Without a U, the gap in r²SCAN of a compound with moments on an open d shell can be several times too narrow.", "The two runs' gaps are 0.81 eV with the coupling and 0.57 eV without it, and the gap that is given adds that change to the ground state's own.", "With spin–orbit coupling, Ir's spin density can point many ways within each atom, and r²SCAN has no unique form for that. The run with it takes the locally collinear form, which follows the spin's direction at each point. The gap and Ir's spin can depend strongly on that choice, and on the code. The projected form, which is the DFT code's default and takes only the spin along one axis, tends to give narrower gaps, and the multicollinear form wider ones. None is known to be the most accurate.", "The integral of the spin density's size, whatever its direction, is 1.08 μB per formula unit with the coupling and 1.08 without it."]}}